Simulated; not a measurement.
{"formula": "Sr2IrGe", "space_group": "R3m", "property": "relaxed structure and formation energy", "method": {"name": "r²SCAN+rVV10", "program": "dft", "known_error": "On layered crystals in our tests, it missed measured formation enthalpies by 0.08 eV per atom and volumes by 1.9% on average. Its competing phases and elements may have used any of our builds. Put on one zero, their energies agreed within 0.13 meV per atom in nine of ten, but about one magnetic run in fifty ended in another state."}, "notes": ["A learned potential took the relaxation's first steps, and DFT finished it. No distortion of lower symmetry was looked for, except any that an order of spins or orbitals brings, so the crystal may be unstable against one.", "The values with spin–orbit coupling rest on a further run, with no atom moved. All the others leave it out.", "The hull is built from a list of measured and predicted phases of these elements, in the same method. Most of those were relaxed by a learned potential and then loosely by DFT, which in a few left the potential's cell as it was.", "In our tests the cohesive energies of 22 transition metals missed by 0.4 eV per atom on average, and a compound carries its elements' errors in proportion.", "The states at the Fermi level are averaged over about 0.1 eV.", "A label such as Sr1 counts that element's sites, in the structure's order.", "Our list of phases has no other structure of this formula, so none was compared."], "values": {"formation_energy_eV_per_atom": -0.518, "energy_above_hull_meV_per_atom": 67, "cohesive_energy_eV_per_atom": 4.4, "band_gap_eV": 0.0, "states_at_fermi_level_per_eV_per_atom": 0.76, "unenhanced_sommerfeld_coefficient_mJ_per_K2_per_mol_of_atoms": 1.79, "density_g_per_cm3": 5.62, "volume_Å3_per_atom": 32.49, "magnetic_order": "none", "formation_energy_with_spin_orbit_eV_per_atom": -0.511, "band_gap_with_spin_orbit_eV": 0.0, "states_at_fermi_level_with_spin_orbit_per_eV_per_atom": 0.73, "dimensions_of_bonding": 2, "is_polar": true, "nearest_neighbours_Å": {"Ir–Ge": 2.47, "Sr–Ge": 3.22, "Sr–Ir": 3.22}, "neighbours": {"Sr1": "3 Ir at 3.22 Å and 3 Ge at 3.22 Å", "Sr2": "3 Ge at 3.22 Å and 3 Ir at 3.22 Å", "Ir": "3 Ge at 2.47 Å and 6 Sr at 3.22 Å", "Ge": "3 Ir at 2.47 Å and 6 Sr at 3.22 Å"}, "lowest_mixture_of_other_formulas": [{"formula": "Sr2Ir2Ge", "space_group": "C2/c", "share_of_atoms": 0.625, "formation_energy_eV_per_atom": -0.537, "structure_is_from": "OQMD"}, {"formula": "Sr2Ge", "space_group": "Pnma", "share_of_atoms": 0.375, "formation_energy_eV_per_atom": -0.665, "structure_is_from": "the Materials Project"}], "energy_above_that_mixture_meV_per_atom": 67}, "structure": {"cell": {"a": 4.273, "c": 24.662}, "sites": [["Sr", "3a", 0, 0, 0], ["Sr", "3a", 0, 0, 0.1677], ["Ir", "3a", 0, 0, 0.4171], ["Ge", "3a", 0, 0, 0.7505]], "relaxed_in": "r²SCAN+rVV10", "before_relaxation": {"source": "a calculated one from the Alexandria database", "space_group": "R3m", "cell": {"a": 4.329, "c": 24.647}, "sites": [["Sr", "3a", 0, 0, 0], ["Sr", "3a", 0, 0, 0.1676], ["Ir", "3a", 0, 0, 0.4171], ["Ge", "3a", 0, 0, 0.7505]]}}, "notes_on_the_results": {"notes": ["The strongest bonds, judged by their lengths, form layers, and the shortest contact between those is Sr–Sr at 4.77 Å.", "The formation energy is relative to fcc Sr (ferromagnetic in r²SCAN+rVV10, unlike the real metal; the moments lower that metal by about 8 meV per Sr atom), fcc Ir and diamond Ge.", "The relaxed crystal is itself among the listed phases, one from Alexandria.", "No lower state came from starting with parallel or opposed spins. The first, coarse run had moments, which died in the relaxation."]}, "run_times": {"relaxation_and_ground_state": ["The learned potential PET-MAD, first guess at the structure, which DFT may not use (4 atoms): 12 s on 4 vCPUs (AMD EPYC).", "r²SCAN+rVV10 single point, 5 runs: from 8 s (4 atoms, 256 k-points, light settings) to 15 s (8 atoms, 128 k-points, spin-polarised, light settings) on 4 vCPUs (AMD EPYC), summing to 56 s.", "r²SCAN+rVV10 single point, 2 runs (8 atoms, 128 k-points, spin-polarised, light settings): 7 to 8 s each on 16 vCPUs (AMD EPYC).", "r²SCAN+rVV10 relaxation, 2 runs (4 atoms, 5 steps): 13 s (338 k-points, spin-polarised) and 21 s (2,048 k-points) on 16 vCPUs (AMD EPYC).", "r²SCAN+rVV10 single point with band energies (4 atoms, 392 k-points, bands at 180 k-points): 23 s on 4 vCPUs (AMD EPYC).", "r²SCAN+rVV10 single point with density of states (4 atoms, 1,323 k-points): 12 s on 16 vCPUs (AMD EPYC).", "r²SCAN+rVV10+SOC single point with density of states (4 atoms, 1,323 k-points): 30 s on 16 vCPUs (AMD EPYC).", "Together these used 30 vCPU-minutes."]}}